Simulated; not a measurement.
{"formula": "CaRhCu", "space_group": "Imma", "property": "Bader charges", "method": {"name": "r²SCAN, with Bader's analysis of the density", "program": "our DFT code", "known_error": "In our tests on over 100 crystals, our DFT code's and VASP's mean charges of an element differed by 0.01 e in the median, and by about 0.3 e at most, in perchlorates, where our DFT code's match a calculation with all the electrons."}, "notes": ["A Bader charge is not an oxidation state: in a salt it's usually smaller, and in an alloy it also counts how the atoms share the space.", "Our own script averages the atoms' charges, and gives any maximum of the density on a bond between two like atoms of a non-metal or metalloid to those atoms.", "Electrons between the atoms, as in an electride, count as an atom's unless the density has a maximum there."], "values": {"mean_charges_e": {"Ca": 1.31, "Rh": -0.99, "Cu": -0.32}, "mean_basin_volumes_Å3": {"Ca": 12.9, "Rh": 22.0, "Cu": 16.0}}, "structure": {"cell": {"a": 5.101, "b": 5.412, "c": 7.37}, "sites": [["Ca", "4e", 0, 0.25, 0.6271], ["Rh", "4a", 0, 0, 0], ["Cu", "4c", 0.25, 0.25, 0.25]], "relaxed_in": "r²SCAN", "starting_structure": "a calculated one from the Alexandria database"}, "ground_state": {"method": "r²SCAN", "program": "our DFT code", "energy_above_hull_meV_per_atom": 0, "magnetic_order": "none"}, "run_times": {"this_property": ["Our DFT code, r²SCAN single point with Bader charges (6 atoms, 10×10×10 k-mesh): 20 s on 4 vCPUs (AMD EPYC)."]}}